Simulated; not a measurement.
{"title": "On bare α-Al₂O₃(0001), one Al atom takes 2 acac", "sort": "removal by an acid", "process": "A model of a step in thermal atomic layer etching. Materials and reagents are varied systematically, so this pair needn't be a known or workable etch.", "surface": "bare α-Al₂O₃(0001). The reacting atom is one of the top Al atoms, chosen for its low coordination. It starts with 3 O as neighbours.", "notation": "Each energy is that of its equation's right side less the left, so it's negative where energy is released. What isn't in square brackets is a gas. acac is acetylacetonate.", "series": [{"series": "On oxides, a metal atom takes 2 acac", "what_changes": "the surface", "here": "bare α-Al₂O₃(0001)"}, {"series": "On bare α-Al₂O₃(0001), one Al atom takes 2 of an anionic ligand", "what_changes": "the ligand", "here": "acac"}, {"series": "On bare α-Al₂O₃(0001), one Al atom takes one acac after another", "what_changes": "their number", "here": 2}], "method": {"slab": "The slab was cut from the bulk crystal, with 4 Al–O₃–Al layers, of which the lowest is held. Its back is bare and relaxed. For this record DFT relaxed all but the 35 held atoms of the slab's 140 (Al₅₆O₈₄), in a periodic cell of 12.58 by 12.58 Å at 120° (1.37 nm²) that is 27.5 Å high.", "dft": "Plane-wave PAW DFT in our DFT code, with a cutoff of 570 eV (around which the plane waves fade out), the Γ point alone, Gaussian smearing of 0.02 eV and a dipole correction. Each gas is one molecule in a box, at the same cutoff. Structures were converged on r²SCAN+rVV10's own forces, to 0.03 eV/Å unless a doubt says otherwise, by our optimiser, in which a learned potential only chooses the next point. Each energy is then a single point with a search for lower electronic states, magnetic ones included. The values in HSE06-D3(BJ), rev-vdW-DF2, RPBE and ωB97M-V are such single points on r²SCAN+rVV10's structures, and not those methods' own minima or saddles. RPBE has no dispersion term, so can put a state that dispersion binds, as it does a large adsorbed molecule, far too high.", "search": "Each changed surface was searched with the potential PET-MAD-S 1.6, learned from r²SCAN without spin, with D3(BJ) added, in 480 to 576 relaxations from random starts, short hot dynamics, ligands placed anew, hops of anions and hops of protons. Only forms in which every ligand is whole and bonded to the reacting atom, and no other metal atom has moved by over 1.6 Å, were counted. Those counts include a deeper search, from new starts and with more moves of anions, for the surface with 1 acac on its Al atom and 1 H on its O atoms and the surface with 2 acac on its Al atom and 2 H on its O atoms. More starts were then made from these states' forms and their relatives' (with other ligands, or more or fewer, on this slab or a like one), and most were first relaxed and ranked with a second learned potential. Such a start led DFT to the given form of [the surface with 1 acac on its Al atom and 1 H on its O atoms] and [the surface with 2 acac on its Al atom and 2 H on its O atoms]. This record's counts and times leave out that ranking, and the starts that weren't kept. Molecules' shapes and spins were searched with the learned potential OrbMol-v2. DFT relaxed the lowest one or few of each, and its own lowest is given. A lower form may exist."}, "known_errors": ["This sort missed our check against whether acetylacetone etches oxide powders continuously, a little or not at all, which tests only an order. Over 9 cases, the energy of an atom's whole removal from one flat face in r²SCAN+rVV10 put 7 of 20 like pairs (35%) in the measured order, where the mark was 75% and chance gives 50%. So these energies alone don't tell which oxides an acid etches. No other acid was tested. Split afterwards, 4 of 6 pairs of one valence were right, but only 3 of the other 14. The likely reason is that these energies lack the entropy of the gas that is used up, and so favour a metal that takes more ligands.", "A search with twice the effort and another seed led DFT to a form of one of the changed surfaces over 0.1 eV lower in 11 of 46 repeated cases (by up to 1.33 eV). Those repeats were made without any deeper search. On halides, slabs with 1.5 to 2.1 times the atoms changed 12 cases' energies by 0.076 eV on average (2.1% of their mean size), and by at most 0.22. VASP, on the same structures and where it found the same total moments, changed 26 cases' energies by 0.035 eV on average (1.3% of their mean size), and by at most 0.18. A finer k-mesh changed 24 cases' energies by 0.007 eV on average (0.2% of their mean size), and by at most 0.08.", "With two or more ligands on the atom, one search alone can miss a far lower form. ", "Molecules and crystals passed our check of the changes between like cases, against measured or tabulated enthalpies, which include the vibrations that these energies lack. r²SCAN+rVV10's mean errors, with their shares of the enthalpies' mean size, were 0.17 eV (5%) for 19 sublimations of halides, 0.10 eV (9%) for 13 gaseous dimers and adducts, 0.31 eV (33%) for 9 gas reactions that each exchange two to four F for Cl (half of it from InF₃ alone) and 0.33 eV (35%) for 4 reactions that form gaseous acetylacetonates. In the first two groups its values mostly lie above the enthalpies. On r²SCAN+rVV10's structures the four shares were 4, 8, 50 and 52% in HSE06-D3(BJ); 11, 10, 39 and 46% in rev-vdW-DF2; 43, 42, 41 and 53% in RPBE; 4, 5, 35 and 24% in ωB97M-V.", "Energies are electronic ones, extrapolated to no smearing, with no zero-point, thermal or entropy terms and no spin–orbit coupling. They hold for this slab and coverage, and the slab's size wasn't varied for this case.", "These are differences between minima. No barrier was calculated, nor any decomposition of the ligands, and each gas is the one written molecule, though some would condense or form larger ones."], "values": [{"quantity": "energy to take up the last ligand from its acid", "definition": "[the surface with 1 acac on its Al atom and 1 H on its O atoms] + Hacac → [the surface with 2 acac on its Al atom and 2 H on its O atoms]", "eV": {"r²SCAN+rVV10": -2.58, "HSE06-D3(BJ)": -2.64, "rev-vdW-DF2": -2.3, "RPBE": -1.02, "ωB97M-V": -2.68}, "agreement": "The 4 methods with dispersion agree on the sign, and span 0.38 eV, or 15% of r²SCAN+rVV10's value. RPBE, without dispersion, has the same sign as r²SCAN+rVV10."}], "notes": ["With 2 acac, the Al atom has moved 2.8 Å from its site."], "states": {"about": "All of these are r²SCAN+rVV10's, unless a key names another method. An atom's number is its place in the cell, and a bonded neighbour is any atom within about 1.3 times the sum of the covalent radii. A slab's gap and edges are those of the whole thin slab at its k-points, surface states and underside included, so they aren't the material's own. The dipole is the whole cell's, and is positive where its positive end is on top. Numbers differ from state to state. Positions are those of the reacting atom, its ligands and their bonded neighbours, or of the atoms around a vacancy, with the vacuum along +z.", "each": [{"state": "the starting surface", "formula": "Al₅₆O₈₄", "bonded_neighbours_Å": {"Al139": "O130 1.69, O126 1.69, O118 1.69"}, "bonds_that_tie_it_to_the_surface_Å": {"Al139": [1.69, 1.69, 1.69]}, "bader_charges_e": {"Al139": 2.55}, "gap_eV": {"r²SCAN+rVV10": 5.37, "HSE06-D3(BJ)": 6.18}, "band_edges_from_the_vacuum_eV": {"r²SCAN+rVV10": {"highest_filled": -6.65, "lowest_empty": -1.28}, "HSE06-D3(BJ)": {"highest_filled": -7.37, "lowest_empty": -1.19}}, "dipole_e_Å": 0.01, "positions_Å": "O118 10.56 3.56 12.62; O126 8.71 5.81 12.62; O130 7.69 3.08 12.62; Al139 8.98 4.15 12.76"}, {"state": "the surface with 1 acac on its Al atom and 1 H on its O atoms", "formula": "Al₅₆C₅H₈O₈₆", "other_starts_relaxed_by_dft_lie_higher_by_eV": [0.27, 0.34, 0.34, 0.38], "bonded_neighbours_Å": {"Al139": "O126 1.73, O130 1.74, O118 1.75, O148 1.82", "H141": "O132 0.97"}, "bonds_that_tie_it_to_the_surface_Å": {"Al139": [1.73, 1.74, 1.75]}, "ligands'_bonds_to_metal_atoms_Å": ["acac: O142–Al134 1.79, O148–Al139 1.82"], "rise_from_its_starting_place_Å": 0.43, "bader_charges_e": {"Al139": 2.59, "O142": -1.38, "O148": -1.37, "sum over the ligands": -0.88}, "gap_eV": {"r²SCAN+rVV10": 3.47, "HSE06-D3(BJ)": 4.43}, "dipole_e_Å": 0.06}, {"state": "the surface with 2 acac on its Al atom and 2 H on its O atoms", "formula": "Al₅₆C₁₀H₁₆O₈₈", "other_starts_relaxed_by_dft_lie_higher_by_eV": [0.23, 0.25, 0.33, 0.44, 0.49], "bonded_neighbours_Å": {"Al139": "O126 1.78, O143 1.84, O163 1.85, O133 1.91, O119 2.00, O149 2.09", "H141": "O118 0.97", "H142": "O130 0.96"}, "bonds_that_tie_it_to_the_surface_Å": {"Al139": [1.78, 1.91, 2.0]}, "ligands'_bonds_to_metal_atoms_Å": ["acac: O143–Al139 1.84, O149–Al135 1.89, O149–Al139 2.09", "acac: O157–Al134 1.80, O163–Al139 1.85"], "rise_from_its_starting_place_Å": 1.11, "bader_charges_e": {"Al139": 2.61, "O143": -1.33, "O149": -1.42, "O157": -1.39, "O163": -1.35, "sum over the ligands": -1.77}, "gap_eV": {"r²SCAN+rVV10": 3.16, "HSE06-D3(BJ)": 4.02}, "band_edges_from_the_vacuum_eV": {"r²SCAN+rVV10": {"highest_filled": -5.76, "lowest_empty": -2.61}, "HSE06-D3(BJ)": {"highest_filled": -6.26, "lowest_empty": -2.24}}, "dipole_e_Å": 0.29, "positions_Å": "O118 10.52 3.59 12.56; O119 9.69 8.17 12.63; O126 8.85 5.87 12.62; O130 7.72 3.13 12.56; O133 11.27 6.22 12.64; Al134 13.45 2.61 13.22; Al135 12.57 7.30 13.12; Al139 9.88 6.61 13.87; H141 9.62 3.94 12.62; H142 7.49 3.25 13.49; O143 8.84 7.55 15.07; C144 9.04 8.67 15.61; C145 7.84 9.46 15.98; C146 10.33 9.22 15.83; C147 11.51 8.68 15.38; C148 12.82 9.34 15.62; O149 11.56 7.55 14.69; H150 7.00 8.80 16.20; H151 8.03 10.17 16.79; H152 7.57 10.04 15.08; H153 10.38 10.16 16.35; H154 13.54 8.61 16.00; H155 13.21 9.71 14.67; H156 12.73 10.17 16.32; O157 13.40 2.80 15.00; C158 13.38 3.98 15.55; C159 14.71 4.52 15.95; C160 12.24 4.74 15.67; C161 10.92 4.33 15.37; C162 10.48 2.92 15.53; O163 10.03 5.18 15.03; H164 15.24 3.77 16.55; H165 15.29 4.67 15.03; H166 14.64 5.46 16.50; H167 12.38 5.79 15.93; H168 10.41 2.46 14.54; H169 11.16 2.34 16.15; H170 9.47 2.93 15.96"}, {"state": "Hacac", "formula": "C₅H₈O₂", "bonded_neighbours_Å": {"H1": "O8 1.03"}, "bader_charges_e": {"H1": 0.65, "O8": -1.2}}]}, "run_times": ["r²SCAN+rVV10 relaxation in our DFT code, with the learned potential PET-MAD choosing the steps, 12 runs (140 to 170 atoms): 36 to 161 s each on 16 vCPUs (AMD EPYC, AMD EPYC 9755, Intel Xeon, Intel Xeon 6975P-C).", "r²SCAN+rVV10 single point in our DFT code, with a search for lower electronic states, 12 runs (140 to 170 atoms): 47 to 211 s each on 16 vCPUs (AMD EPYC, AMD EPYC 9755, Intel Xeon).", "search for low forms with the learned potential PET-MAD and D3(BJ), 6 runs (142 to 170 atoms): 1,704 to 5,738 s each on 16 vCPUs (AMD EPYC, Intel Xeon).", "search for low forms with the learned potential PET-MAD and D3(BJ) (140 atoms): 2,277 s on 32 vCPUs (Intel Xeon).", "rev-vdW-DF2 single point in our DFT code, with a search for lower electronic states, 3 runs (140 to 170 atoms): 32 to 96 s each on 16 vCPUs (AMD EPYC, AMD EPYC 9755).", "RPBE single point in our DFT code, with a search for lower electronic states, 3 runs (140 to 170 atoms): 20 to 66 s each on 16 vCPUs (AMD EPYC, AMD EPYC 9755).", "HSE06-D3(BJ) single point in our DFT code, with a search for lower electronic states (140 atoms): 16 s on one H200.", "ωB97M-V single point in our DFT code, with a search for lower electronic states (140 atoms): 20 s on one H200.", "HSE06-D3(BJ) single point in our DFT code, with a search for lower electronic states, 2 runs (155 to 170 atoms): 15 to 16 s each on one H100.", "ωB97M-V single point in our DFT code, with a search for lower electronic states, 2 runs (155 to 170 atoms): 29 to 32 s each on one H100.", "search for a molecule's low forms with the learned potential OrbMol-v2 (15 atoms): 105 s on 8 vCPUs (AMD EPYC).", "r²SCAN+rVV10 relaxation of a molecule in our DFT code, with the learned potential OrbMol-v2 choosing the steps (15 atoms): 28 s on 16 vCPUs (AMD EPYC).", "r²SCAN+rVV10 single point of a molecule in our DFT code, with a search for lower electronic states (15 atoms): 48 s on 8 vCPUs (AMD EPYC).", "rev-vdW-DF2 single point of a molecule in our DFT code, with a search for lower electronic states (15 atoms): 30 s on 8 vCPUs (AMD EPYC).", "RPBE single point of a molecule in our DFT code, with a search for lower electronic states (15 atoms): 18 s on 8 vCPUs (AMD EPYC).", "HSE06-D3(BJ) single point of a molecule in our DFT code, with a search for lower electronic states (15 atoms): 13 s on one H200.", "ωB97M-V single point of a molecule in our DFT code, with a search for lower electronic states (15 atoms): 21 s on one H200."]}